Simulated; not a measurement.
{"formula": "CaY5Sb6", "space_group": "C2/m", "property": "optical response and colour of a metal", "method": {"name": "r²SCAN+rVV10", "program": "dft", "known_error": "In our tests on 21 metals, its reflectance near 633 nm missed the measured one by 4 percentage points in the median, but by 19 to 28 in copper, TiN and AuAl₂, and in an earlier test by 38 in VN."}, "notes": ["The spectrum is that of independent particles, without local fields or spin–orbit coupling. The free electrons' damping isn't calculated, but taken as 0.1 eV. The transitions between bands are smeared by 0.1 eV, and their lifetimes, which would smooth peaks and dips, are left out.", "A reflectance is a flat surface's at normal incidence, and the colour is that of its mirror reflection in daylight. They and ε are means over polarisations. The film is free-standing and has that mean ε, and the sunlight is AM1.5G. The sphere is far smaller than the wavelength, and a value for a range is a mean over photon energy. The dip is the lowest clear local minimum from 390 to 750 nm, and its place is only rough.", "The lowest plasmon is taken as the first energy at which ε₁ rises through zero with an ε₂ under 2, or under 5 if that zero is sharp. The strongest peak of energy loss can lie far higher. Over 8 eV ε₁ often grazes zero, so the plasmon can be many eV wide, and another zero could have counted. Its energy hasn't been tested against measurement."], "structure": {"cell": {"a": 7.605, "b": 13.166, "c": 7.602, "beta": 109.42}, "sites": [["Ca", "2a", 0, 0, 0], ["Y", "2d", 0, 0.5, 0.5], ["Y", "4g", 0, 0.3327, 0], ["Y", "4h", 0, 0.165, 0.5], ["Sb", "4i", 0.2542, 0, 0.7483], ["Sb", "8j", 0.2466, 0.331, 0.7474]], "relaxed_in": "r²SCAN+rVV10", "starting_structure": "a calculated one from the Alexandria database"}, "values": {"unscreened_plasma_energy_of_free_electrons_eV": 2.74, "polarisation_of_plasmon_and_onset": "none, as they are those of the mean ε", "lowest_plasmon_eV": 14.78, "interband_onset_eV": null, "reflectance_percent": {"450 nm": 34, "550 nm": 32, "633 nm": 34, "650 nm": 34}, "permittivity_at_633_nm": {"ε1": 5.2, "ε2": 8.7}, "dip_in_reflectance": {"wavelength_nm": 520, "reflectance_percent": 31}, "interband_ε2": {"0.5 eV": 10, "0.75 eV": 13, "1 eV": 13, "1.25 eV": 13, "1.5 eV": 11, "2 eV": 8.4, "3 eV": 9.2, "5 eV": 9.5}, "colour_CIELAB": {"L*": 63, "a*": 3, "b*": -2, "C*": 3}, "sunlight_absorbed_by_an_opaque_piece_percent": 62, "daylight_through_a_10_nm_film_percent": 46, "width_of_hyperbolic_range_eV": 0.0, "absorption_of_a_small_sphere_in_water_um2_per_um3": {"400 to 700 nm": 13, "700 to 1350 nm": 7.8}, "mean_interband_ε2_from_800_to_2500_nm": 13}, "ground_state": {"method": "r²SCAN+rVV10", "program": "dft", "energy_above_hull_meV_per_atom": 22, "magnetic_order": "none"}, "notes_on_the_results": {"notes": ["The mean ε₁ first rises through zero at 0.54 eV, but with an ε₂ of 17 that is too damped to count as a plasmon. The lowest zero that is sharp, or has little loss, is the plasmon at 14.78 eV.", "Up to 8 eV, the mean ε₂ of the transitions between bands has local peaks of 14 at 0.7 eV and 11 at 4.7 eV. It is already over 1 at 0.3 eV, the lowest energy that is looked at, so no onset is given. A clear window, in which it stays under 1 just above the plasmon, is looked for only where the plasmon lies under 5 eV.", "The absorption of a small sphere of it in water has no strong, clear peak between 0.5 and 5 eV, but rises to 51 μm² per μm³ by 5 eV. The sphere's plasmon needs ε₁ near −3.5 and a small ε₂.", "From 4.82 eV to 4.90 eV, ε₁ is negative for one polarisation and positive for another. But to count as hyperbolic it has to be larger in size than ε₂ in both, and no such range is 0.05 eV wide. Within that stretch it comes nearest at 4.85 eV, where ε is −0.26 + 10i nearly perpendicular to the bc plane and 0.26 + 10i at 5° from c."]}, "run_times": {"this_property": ["r²SCAN+rVV10 single point with independent-particle optics (12 atoms, 192 k-points, 48-point k-mesh for the optics, 205 bands, k·p interpolation between the k-points): 53 s on 16 vCPUs (AMD EPYC)."]}}